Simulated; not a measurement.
{"formula": "Ba2NiCu3Si2", "space_group": "P3m1", "property": "orbital make-up of the electronic states", "method": {"name": "r²SCAN, with Löwdin's projections of the states", "program": "our DFT code", "known_error": "In our tests on 61 crystals, our DFT code and VASP agreed within 0.05 eV on a centre and 1 point on a share nine times in ten, but another choice of orbitals often changes a share by 10 to 60% of itself, and typically moves a centre by 0.1 eV, or by 0.3 for an early metal's d and 0.7 for a metal's p."}, "notes": ["Our DFT code projects the states on free atoms' orbitals, made orthogonal by Löwdin's method, and our own script averages over energy, so counts and shares are approximate.", "A shell's centre is the mean energy of the middle 80% of its filled states, over all its element's atoms, and its marks are the means around their 10% and 90% points. Its count includes its share of the bonds, so a formally empty shell has one too.", "Energies are from the Fermi level, and states are counted down to −12 eV, or −17 for Ba 5p and Si 3p. A shell may have gaps between its marks, so its centre is a mean and needn't be a level. Weight in a distant band can pull a mark far out, and the centre too.", "Densities of states are of both spins, and are converged to about 5%, except beside narrow peaks and in dips. Those at the Fermi level are averaged over about 0.1 eV, so beside a steep edge they take in its tail.", "The rest of the states lies in shells that aren't named, such as most elements' outer s, or in no orbital, as between the atoms. Most metals' empty p shells aren't projected on, so their neighbours' counts and shares take in part of that weight.", "The empty d shell of Ba is projected on for the shares, and not for the counts.", "The d shell of Ba is wide enough to take in part of the neighbours' states, so its weight at the Fermi level can be too high.", "These states are calculated without spin–orbit coupling, which would split Ba 5p."], "structure": {"cell": {"a": 4.129, "c": 11.289}, "sites": [["Ba", "1a", 0, 0, 0], ["Ba", "1b", "1/3", "2/3", 0.4917], ["Ni", "1a", 0, 0, 0.2726], ["Cu", "1a", 0, 0, 0.7186], ["Cu", "1b", "1/3", "2/3", 0.2159], ["Cu", "1b", "1/3", "2/3", 0.7751], ["Si", "1c", "2/3", "1/3", 0.2542], ["Si", "1c", "2/3", "1/3", 0.7474]], "relaxed_in": "r²SCAN", "starting_structure": "a calculated one from the Open Quantum Materials Database"}, "values": {"filled_shells": {"Ba 5p": {"electrons_per_atom": 6.0, "centre_eV": -14.13, "lower_mark_eV": -14.5, "upper_mark_eV": -13.7}, "Ni 3d": {"electrons_per_atom": 9.0, "centre_eV": -1.76, "lower_mark_eV": -3.4, "upper_mark_eV": -0.8}, "Cu 3d": {"electrons_per_atom": 9.8, "centre_eV": -3.56, "lower_mark_eV": -4.7, "upper_mark_eV": -2.4}, "Si 3p": {"electrons_per_atom": 3.8, "centre_eV": -3.12, "lower_mark_eV": -5.8, "upper_mark_eV": -0.6}}, "states_at_the_fermi_level_per_eV_per_atom": 0.39, "mean_states_per_eV_per_atom_in_ranges_from_the_fermi_level": {"−1.5 to 0 eV": 0.62, "−0.3 to 0 eV": 0.37, "0 to 0.3 eV": 0.44, "0 to 1.5 eV": 0.59}, "shares_at_the_fermi_level_percent": {"Ba 5d": 36, "Ni 3d": 21, "Si 3p": 21, "Cu 3d": 7, "the rest": 15}, "states_at_the_fermi_level_per_eV_per_atom_of_its_element": {"Ba 5d": 0.56, "Ni 3d": 0.65, "Cu 3d": 0.077, "Si 3p": 0.32}}, "ground_state": {"method": "r²SCAN", "program": "our DFT code", "energy_above_hull_meV_per_atom": 17, "magnetic_order": "none"}, "notes_on_the_results": {"notes": ["Within 1.5 eV of the Fermi level the density of states, per eV and atom and averaged over about 0.1 eV, is highest (1.84) at the lower end of that range. Within 1.5 eV of the Fermi level it is lowest (0.36) at −0.20 eV."]}, "run_times": {"this_property": ["Our DFT code, r²SCAN single point with density of states, 2 runs (8 atoms, 400 k-points, 1,944-point k-mesh for the density of states): 30 to 35 s each on 16 vCPUs (AMD EPYC).", "Of these, the runs added for the analysis of the shells (methods run: r²SCAN) used 9.3 vCPU-minutes.", "Of these, the runs added for the analysis of the Fermi level (methods run: r²SCAN) used 8.0 vCPU-minutes.", "A calculation may also rest on runs that weren't added for it."]}}